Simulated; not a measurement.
{"material": "amorphous SiO₂/largely crystalline HfO₂ with an oxide layer of 75% Ca and 25% W", "family": "dipole layers between amorphous silica and largely crystalline hafnia", "design": {"dopant": "W", "codopant": "Ca", "share": 75}, "added_cations_1e14_per_cm2": {"Ca": 5.44, "W": 1.81}, "method": "Learned potentials made this structure. NEP89 quenched the two films, and PET-MAD relaxed them, and then, with every mass set to 25 u, melted the middle of the stack at 5000 K, held it at 3200 K for 4.5 ps, cooled it to 1400 K in 9 ps and then to 100 K, and relaxed it. r²SCAN at 500 eV (PAW, Γ point, dipole correction) then relaxed it for up to 12 steps, towards 0.12 eV/Å. Atoms tagged 0 stayed where the potentials put them, and those tagged 2 moved as one body. The undoped stacks' and crystalline oxides' values were calculated beforehand in the DFT code, with the same PAW files. A threshold shift is the vacuum step of a blank, which is the same stack with a layer of HfO₂, less this stack's.", "check_against_measurements": "This method missed its check: for six elements, differences between mean shifts were 0.32 V off, where 0.25 was allowed and predicting no change gives 0.44. That supports a large change's direction, and not its size. The other quantities are unchecked. No measured shift was compared for Ca. No measured shift was compared for W.", "limits": "There is no silicon channel, gate metal or fixed charge, and the layer was put at the interface by hand. The potentials have no explicit long-range electrostatics. PET-MAD's energies favour large dipoles more than r²SCAN's do, so it probably exaggerates differences between layers. The slab's free faces can set its gap. The melt's height is fixed by an assumed volume for each oxide, which the added thickness mostly repeats.", "note": "This is one small glass. Its step scatters from glass to glass by 0.6 to 1.2 V, depending on the layer, so only the mean of many is a prediction. A state's shares are as the DFT code divides it among the atoms, and another division would give other shares.", "zero_of_the_shifts": "The blank only adds HfO₂ to HfO₂, which should shift nothing, yet its vacuum step lies 0.26 ± 0.05 V from that of the stack with no layer, for an unknown cause. So the zero of these shifts is unsure by about that much, and those from the blank were mostly more negative than the measured ones.", "threshold_shift_of_all_cells_V": {"mean": -0.67, "standard_error": 0.084, "cells": 128, "mean_from_the_stack_with_no_layer": -0.406}, "r2SCAN": {"vacuum_step_hafnia_less_silica_eV": -1.438, "slab_gap_eV": 2.673, "highest_filled_state_shares": {"O": 0.95, "Si": 0.04, "Hf": 0.0, "Ca": 0.01, "W": 0.0}, "lowest_empty_state_shares": {"O": 0.41, "Si": 0.0, "Hf": 0.15, "Ca": 0.0, "W": 0.44}, "threshold_shift_V": -0.121, "largest_force_left_eV_per_angstrom": 0.063, "dopants": {"Ca": {"effective_coordination_number": 4.7, "oxygen_bond_angstrom": 2.312, "share_of_its_oxygens_on_Si": 0.31, "share_of_its_oxygens_on_Hf": 0.65}, "W": {"effective_coordination_number": 4.58, "oxygen_bond_angstrom": 1.845, "share_of_its_oxygens_on_Si": 0.0, "share_of_its_oxygens_on_Hf": 0.8}}, "Si_O_Si_bridges": 44, "oxygens_on_one_Si": 8, "O_O_bonds": 0}, "structure_from_the_learned_potentials": {"cell_angstrom": [10.5, 10.5, 29.0], "elements": "O O Si O O O O Si Si O O Si O O O Si O O Si Si Si O O Si O O O Si O O Si Si O O O O O Si Si O O O Si Si O O Si O O Si O O O O O O O O O Si O Si Si O O O O Si Si O O Si O Hf O Hf O Hf Hf O O Hf Hf O O O O Hf O O O O O O O Hf O Hf O Hf O Hf O O Hf O O Hf O O O Hf O Hf O O O O O Hf O O O Hf O O O O Hf Hf O Hf Hf Hf O O O Hf O O O O O Hf Ca O O O Ca O O O O O Ca W Ca O Ca O O Ca O W", "tags": "01110100010100111001001000001100110001001010111011101010000110101111011111221112112122221122211211111212211122222222111112111212122112122221122211111111111111111111", "positions_angstrom": [[2.293, 9.936, 7.145], [7.57, 0.614, 10.27], [7.716, 6.862, 11.98], [3.409, 4.259, 11.139], [10.026, 10.475, 7.35], [0.926, 6.144, 12.435], [7.614, 9.796, 6.041], [3.198, 8.731, 6.551], [0.568, 2.601, 8.618], [3.635, 1.813, 12.2], [9.346, 1.275, 5.253], [3.504, 1.098, 10.758], [1.461, 1.271, 8.626], [9.196, 4.045, 5.385], [7.994, 4.852, 15.428], [6.521, 5.985, 9.717], [6.872, 4.385, 10.002], [6.15, 9.936, 8.197], [1.002, 10.329, 8.044], [7.021, 3.932, 11.54], [3.392, 6.002, 7.427], [3.493, 7.612, 7.703], [5.694, 3.266, 12.171], [0.441, 7.893, 5.75], [5.853, 1.203, 6.235], [0.282, 7.858, 7.392], [1.754, 5.787, 7.493], [6.083, 5.442, 6.692], [7.138, 5.312, 12.459], [4.894, 0.206, 10.418], [0.398, 6.431, 8.202], [9.341, 2.633, 6.174], [5.289, 6.462, 10.551], [3.567, 2.259, 9.619], [2.081, 8.043, 5.478], [0.166, 2.857, 7.076], [4.703, 9.292, 6.069], [3.111, 3.842, 9.58], [6.062, 10.117, 6.58], [10.09, 9.16, 5.169], [3.693, 3.833, 13.819], [6.029, 2.026, 8.696], [3.874, 4.091, 15.447], [9.2, 10.286, 5.945], [0.634, 9.515, 9.379], [1.494, 3.757, 9.281], [0.694, 10.009, 10.91], [9.614, 5.577, 7.607], [9.945, 0.573, 11.327], [4.082, 3.369, 12.339], [9.69, 2.375, 9.459], [6.267, 6.156, 8.135], [6.896, 8.166, 12.439], [4.55, 5.86, 6.226], [2.206, 0.16, 11.03], [10.116, 6.56, 5.238], [7.469, 5.895, 5.919], [5.995, 3.833, 6.696], [8.076, 2.392, 7.154], [6.161, 0.565, 9.388], [4.555, 7.615, 13.89], [9.087, 5.544, 6.03], [8.874, 1.624, 10.616], [3.85, 4.76, 8.396], [0.421, 8.649, 11.727], [2.655, 7.544, 10.946], [7.866, 6.748, 10.355], [1.157, 7.207, 11.203], [6.465, 2.39, 7.178], [8.195, 2.763, 11.57], [0.442, 6.613, 9.799], [10.191, 5.83, 13.455], [4.749, 4.785, 18.218], [6.516, 8.46, 18.13], [4.714, 0.489, 21.822], [8.206, 1.751, 23.4], [2.805, 3.229, 16.351], [1.059, 5.23, 19.545], [6.535, 3.634, 18.149], [6.452, 2.902, 23.829], [1.313, 8.618, 17.876], [8.34, 1.004, 18.378], [9.952, 4.336, 22.298], [5.41, 3.642, 15.813], [4.714, 5.739, 21.816], [9.959, 0.46, 23.775], [1.203, 0.494, 21.817], [4.708, 6.998, 23.398], [3.062, 4.593, 20.105], [3.112, 8.792, 15.883], [9.962, 8.152, 23.827], [8.21, 8.467, 22.014], [4.711, 8.466, 22.009], [5.097, 2.071, 18.074], [7.767, 9.906, 17.504], [4.707, 1.751, 23.4], [3.45, 1.863, 19.96], [4.612, 6.195, 19.682], [5.084, 9.902, 16.996], [8.998, 3.031, 14.831], [6.144, 7.705, 16.06], [1.204, 1.751, 23.399], [8.235, 4.666, 18.189], [1.203, 3.218, 22.008], [1.206, 7.002, 23.394], [8.218, 7.131, 17.896], [6.455, 4.667, 20.093], [3.377, 3.201, 18.486], [6.463, 0.46, 23.772], [4.706, 3.213, 22.006], [2.956, 5.709, 23.76], [9.959, 9.588, 22.301], [8.202, 5.744, 21.817], [2.955, 4.332, 22.295], [8.204, 3.217, 22.01], [1.198, 5.742, 21.814], [7.677, 1.649, 14.246], [2.355, 6.984, 19.838], [4.443, 7.818, 18.428], [9.327, 5.667, 16.681], [6.481, 7.176, 19.794], [2.956, 8.149, 23.826], [6.14, 9.933, 19.748], [5.362, 1.22, 19.953], [9.831, 4.551, 20.245], [6.457, 5.709, 23.773], [10.144, 3.794, 16.443], [6.456, 8.15, 23.831], [3.25, 9.6, 17.845], [6.462, 9.584, 22.303], [8.214, 0.493, 21.819], [0.888, 2.233, 16.725], [8.192, 5.985, 19.701], [6.455, 4.336, 22.3], [7.695, 2.272, 17.024], [9.954, 2.903, 23.827], [2.956, 0.46, 23.768], [8.208, 6.999, 23.402], [2.955, 2.9, 23.825], [7.111, 2.157, 19.598], [10.216, 7.077, 19.882], [1.209, 8.468, 22.004], [9.953, 5.71, 23.77], [2.96, 9.584, 22.301], [1.261, 1.217, 19.763], [2.598, 9.574, 19.954], [0.649, 5.881, 17.712], [2.404, 0.878, 17.604], [6.007, 1.388, 15.779], [10.334, 9.666, 20.136], [0.001, 1.676, 15.102], [10.225, 1.275, 18.098], [5.537, 10.105, 14.304], [3.731, 5.664, 15.635], [6.086, 5.705, 14.692], [1.036, 8.345, 19.633], [7.567, 10.299, 13.04], [9.052, 6.849, 12.879], [1.909, 6.805, 16.063], [9.829, 4.254, 13.465], [10.458, 6.345, 15.005], [4.583, 8.147, 11.559], [1.38, 3.345, 18.63], [4.869, 8.718, 15.229]]}, "structure_after_r2SCAN": {"cell_angstrom": [10.5, 10.5, 29.0], "elements": "O O Si O O O O Si Si O O Si O O O Si O O Si Si Si O O Si O O O Si O O Si Si O O O O O Si Si O O O Si Si O O Si O O Si O O O O O O O O O Si O Si Si O O O O Si Si O O Si O Hf O Hf O Hf Hf O O Hf Hf O O O O Hf O O O O O O O Hf O Hf O Hf O Hf O O Hf O O Hf O O O Hf O Hf O O O O O Hf O O O Hf O O O O Hf Hf O Hf Hf Hf O O O Hf O O O O O Hf Ca O O O Ca O O O O O Ca W Ca O Ca O O Ca O W", "tags": "01110100010100111001001000001100110001001010111011101010000110101111011111221112112122221122211211111212211122222222111112111212122112122221122211111111111111111111", "positions_angstrom": [[2.293, 9.936, 7.145], [7.626, 0.582, 10.176], [8.098, 6.759, 11.859], [3.44, 4.314, 11.044], [10.026, 10.475, 7.35], [1.43, 6.17, 12.276], [7.614, 9.796, 6.041], [3.198, 8.731, 6.551], [0.568, 2.601, 8.618], [3.734, 1.892, 12.151], [9.346, 1.275, 5.253], [3.555, 1.138, 10.743], [1.461, 1.271, 8.626], [9.196, 4.045, 5.385], [8.602, 4.714, 15.434], [6.664, 5.953, 9.686], [7.011, 4.352, 9.927], [6.15, 9.936, 8.197], [1.002, 10.329, 8.044], [7.138, 3.916, 11.474], [3.392, 6.002, 7.427], [3.493, 7.612, 7.703], [5.753, 3.39, 12.086], [0.441, 7.893, 5.75], [5.853, 1.203, 6.235], [0.282, 7.858, 7.392], [1.754, 5.787, 7.493], [6.083, 5.442, 6.692], [7.466, 5.256, 12.379], [4.922, 0.222, 10.401], [0.398, 6.431, 8.202], [9.341, 2.633, 6.174], [5.507, 6.427, 10.624], [3.574, 2.26, 9.568], [2.081, 8.043, 5.478], [0.166, 2.857, 7.076], [4.703, 9.292, 6.069], [3.106, 3.833, 9.536], [6.062, 10.117, 6.58], [10.09, 9.16, 5.169], [3.665, 3.999, 13.663], [6.029, 2.026, 8.696], [4.358, 4.116, 15.144], [9.2, 10.286, 5.945], [0.662, 9.515, 9.383], [1.488, 3.761, 9.267], [0.778, 10.024, 10.9], [9.614, 5.577, 7.607], [9.96, 0.511, 11.333], [4.144, 3.465, 12.239], [9.711, 2.345, 9.465], [6.267, 6.156, 8.135], [7.41, 8.092, 12.406], [4.55, 5.86, 6.226], [2.227, 0.258, 11.033], [10.116, 6.56, 5.238], [7.469, 5.895, 5.919], [5.995, 3.833, 6.696], [8.076, 2.392, 7.154], [6.187, 0.568, 9.378], [5.052, 7.645, 13.752], [9.087, 5.544, 6.03], [8.89, 1.573, 10.598], [3.85, 4.76, 8.396], [0.586, 8.66, 11.739], [2.841, 7.83, 10.74], [8.071, 6.678, 10.222], [1.414, 7.297, 11.09], [6.465, 2.39, 7.178], [8.238, 2.704, 11.56], [0.571, 6.65, 9.787], [10.708, 5.737, 13.262], [5.71, 4.776, 17.979], [7.333, 8.427, 17.881], [5.604, 0.501, 21.622], [9.096, 1.763, 23.201], [3.493, 3.225, 16.21], [1.919, 5.226, 19.305], [7.481, 3.634, 18.102], [7.342, 2.914, 23.63], [2.105, 8.627, 17.712], [9.129, 0.916, 18.161], [10.842, 4.349, 22.099], [5.865, 3.544, 15.117], [5.603, 5.751, 21.617], [10.849, 0.472, 23.575], [2.093, 0.506, 21.618], [5.598, 7.01, 23.198], [3.959, 4.61, 19.863], [3.831, 8.85, 15.75], [10.852, 8.164, 23.628], [9.099, 8.479, 21.815], [5.601, 8.478, 21.81], [5.971, 2.126, 17.854], [8.623, 9.822, 17.246], [5.597, 1.763, 23.201], [4.304, 1.876, 19.733], [5.463, 6.193, 19.452], [5.869, 9.912, 16.809], [9.678, 2.896, 14.752], [6.88, 7.717, 15.82], [2.094, 1.764, 23.2], [9.173, 4.631, 18.11], [2.093, 3.23, 21.808], [2.095, 7.014, 23.195], [9.012, 7.088, 17.666], [7.355, 4.651, 19.946], [4.236, 3.216, 18.245], [7.353, 0.473, 23.573], [5.596, 3.225, 21.806], [3.845, 5.721, 23.56], [10.849, 9.601, 22.102], [9.092, 5.756, 21.618], [3.844, 4.344, 22.096], [9.093, 3.23, 21.81], [2.088, 5.754, 21.615], [8.427, 1.485, 14.155], [3.208, 6.983, 19.616], [5.272, 7.805, 18.223], [10.069, 5.605, 16.493], [7.326, 7.164, 19.578], [3.846, 8.161, 23.626], [6.997, 9.935, 19.478], [6.194, 1.2, 19.729], [10.728, 4.568, 20.067], [7.347, 5.721, 23.574], [10.919, 3.76, 16.256], [7.346, 8.163, 23.632], [4.058, 9.622, 17.664], [7.352, 9.596, 22.104], [9.104, 0.506, 21.62], [1.645, 2.204, 16.563], [9.084, 6.03, 19.526], [7.345, 4.348, 22.101], [8.498, 2.235, 16.836], [10.844, 2.915, 23.628], [3.846, 0.472, 23.569], [9.098, 7.011, 23.202], [3.845, 2.913, 23.626], [7.964, 2.106, 19.442], [11.051, 7.093, 19.692], [2.098, 8.481, 21.804], [10.843, 5.722, 23.57], [3.849, 9.597, 22.101], [2.099, 1.25, 19.58], [3.456, 9.582, 19.761], [1.422, 5.894, 17.496], [3.212, 0.892, 17.43], [6.655, 1.454, 15.551], [11.195, 9.682, 19.956], [0.723, 1.587, 14.979], [11.002, 1.272, 17.972], [6.212, 10.114, 14.119], [4.367, 5.666, 15.534], [6.723, 5.624, 14.647], [1.89, 8.348, 19.465], [8.439, 10.01, 13.135], [9.502, 6.636, 12.639], [2.554, 6.892, 15.767], [10.398, 4.158, 13.33], [11.019, 6.33, 14.777], [4.829, 8.194, 11.475], [2.221, 3.344, 18.468], [5.565, 8.73, 15.038]]}, "run_times": ["melt and quench of 2 cells with the learned potential PET-MAD, 64 runs (164 atoms): 2,000 to 4,723 s each on 4 vCPUs (AMD EPYC, Intel Xeon).", "r²SCAN relaxation, 128 runs (164 atoms): 108 to 701 s each on 16 vCPUs (AMD EPYC, Intel Xeon).", "HSE06 single point, 4 runs (164 atoms): 412 to 460 s each on 16 vCPUs (AMD EPYC)."]}